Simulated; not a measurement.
{"material": "ZrIr₃ on 3C-SiC(001)", "family": "contacts to silicon carbide", "design": {"semiconductor": "3C-SiC", "face": "(001)", "contact": "ZrIr3"}, "name": "ZrIr₃ on 3C-SiC(001)", "semiconductor": "3C-SiC", "semiconductor_face": "(001)", "contact": "ZrIr3", "contact_structure": "relaxed from COD 1523584", "contact_space_group": "Pm-3m", "spin": "none, so any magnetic order is left out", "terminating_element": null, "segregated_element": null, "method": "Periodic cells of alternating semiconductor and contact, each with two interfaces and its own orientation of the contact, which takes the strain. The learned potential PET-MAD chose each cell's endings and arrangement. Our DFT code then relaxed all but the semiconductor's middle in r²SCAN (PAW, 480 eV). A barrier joins r²SCAN's Fermi level to the bulk's HSE06 band edges through the electrostatic potential in that middle, with spin–orbit coupling in the valence edge. It and the interface energy are means of the cell's two interfaces. The interface energy is against the bulk semiconductor and the strained contact, whose strain energy is the learned potential's, at the chemical potentials given, which are in the middle of any range that is left free, and against the pure element for any added atoms. That with no reservoir has each cell at the potentials that favour it least, of those that the two crystals allow. A relaxation has settled once its forces are under 0.12 eV/Å and the next step promises under 0.03 eV, or once they are under 0.35 eV/Å and two steps have gained under 0.03 eV.", "check_against_measurements": {"summary": "This method failed its comparison with measurements on such contacts. Against 8 published barriers of cleanly laid or reacted contacts on bare 6H-SiC, it was 0.39 eV off (root mean square), and 0.18 eV too high on average. Seven more, on oxygen-covered 3C-SiC, were 0.71 eV too low. Over all 15, the difference between two contacts was 0.51 eV off, which is worse than the 0.41 eV of predicting none, and had the right sign in only 12 of 23 pairs that differ by 0.2 eV or more. Most compounds, and interface energies, are unchecked. The calculated gaps are 0.11 to 0.14 eV under the measured ones in Hara's thesis (Kyoto University). So these values are this method's, and aren't known to be a real contact's.", "properties": {}}, "notes": ["with one cell, the barrier is that of the arrangement found, and another search could give a different one", "every interface is clean and at 0 K; the search lets the outer 3 to 4 Å of each crystal mix, which for a reactive metal can take up most or all of the contact, as that may be only 11 Å thick", "the search is short and can miss the lowest arrangement, and the barriers have no image lowering or band bending", "the k-mesh is shifted to leave out the zone's centre, so states at a band's very edge aren't sampled; a negative barrier means that the Fermi level lies in the band, and its size is rough", "VASP supplied the band edges' small steps from the k-mesh to the true extrema, and the spin–orbit shift"], "electron_barrier_eV": 0.52, "hole_barrier_eV": 1.7, "hse06_band_gap_eV": 2.22, "interface_energy_J_per_m2": 1.75, "interface_energy_with_no_reservoir_J_per_m2": 2.62, "values_are": "means over the cells", "cells_without_a_result": 0, "barrier_standard_error_eV": 0.27, "barrier_standard_error_is": "from the 0.27 eV by which such a contact's cells usually scatter", "chemical_potentials_against_the_elements_eV": {"Si": -0.36, "C": -0.36, "Zr": -1.61, "Ir": -0.54}, "cells": [{"contact_face": "(100)", "contact_strains_percent": [-1.6, -1.6], "area_angstrom2": 75.8, "formula": "C72Ir50Si80Zr20", "electron_barrier_eV": 0.52, "hole_barrier_eV": 1.7, "interface_energy_J_per_m2": 1.75, "k_mesh": [4, 4, 1], "largest_force_eV_per_angstrom": 0.069, "relaxation_settled": true, "thickest_mixed_layer_angstrom": 0.0, "contact_atoms": 70, "contact_atoms_over_3.6_angstrom_from_the_semiconductors": 50, "structure_from_the_learned_potential": {"lattice_angstrom": [[6.157, 6.157, 0.0], [-6.157, 6.157, 0.0], [4.499, -1.656, 36.023]], "species": ["Ir", "Ir", "Ir", "Ir", "Ir", "Ir", "Ir", "Ir", "Ir", "Ir", "Zr", "Ir", "Zr", "Zr", "Ir", "Zr", "Zr", "Ir", "Ir", "Ir", "Si", "Si", "Si", "Si", "Si", "Si", "Si", "Si", "C", "C", "C", "C", "C", "C", "C", "C", "Si", "Si", "Si", "Si", "Si", "Si", "Si", "Si", "C", "C", "C", "C", "C", "C", "C", "C", "Si", "Si", "Si", "Si", "Si", "Si", "Si", "Si", "C", "C", "C", "C", "C", "C", "C", "C", "Si", "Si", "Si", "Si", "Si", "Si", "Si", "Si", "C", "C", "C", "C", "C", "C", "C", "C", "Si", "Si", "Si", "Si", "Si", "Si", "Si", "Si", "C", "C", "C", "C", "C", "C", "C", "C", "Si", "Si", "Si", "Si", "Si", "Si", "Si", "Si", "C", "C", "C", "C", "C", "C", "C", "C", "Si", "Si", "Si", "Si", "Si", "Si", "Si", "Si", "C", "C", "C", "C", "C", "C", "C", "C", "Si", "Si", "Si", "Si", "Si", "Si", "Si", "Si", "C", "C", "C", "C", "C", "C", "C", "C", "Si", "Si", "Si", "Si", "Si", "Si", "Si", "Si", "C", "C", "C", "C", "C", "C", "C", "C", "Si", "Si", "Si", "Si", "Si", "Si", "Si", "Si", "Ir", "Ir", "Ir", "Zr", "Zr", "Zr", "Zr", "Ir", "Zr", "Ir", "Ir", "Ir", "Ir", "Ir", "Ir", "Ir", "Ir", "Ir", "Ir", "Ir", "Zr", "Zr", "Zr", "Zr", "Zr", "Ir", "Ir", "Ir", "Ir", "Ir", "Ir", "Ir", "Ir", "Ir", "Ir", "Ir", "Ir", "Ir", "Ir", "Ir", "Zr", "Zr", "Zr", "Zr", "Zr", "Ir", "Ir", "Ir", "Ir", "Ir"], "cartesian_positions_angstrom": [[0.321, 10.275, -14.597], [2.757, 5.346, -14.584], [5.26, 6.598, -14.584], [-2.154, 9.028, -14.564], [1.534, 7.819, -14.561], [-2.118, 2.887, -14.522], [-3.371, 5.378, -14.522], [1.546, 1.657, -14.521], [0.319, 4.104, -14.494], [-0.926, 6.603, -14.479], [3.386, 7.181, -12.659], [4.615, 4.735, -12.666], [-5.273, 5.903, -12.621], [2.203, 3.537, -12.608], [2.143, 9.682, -12.615], [-0.278, 8.488, -12.586], [-1.527, 4.728, -12.571], [0.966, 5.982, -12.524], [-2.803, 7.286, -12.384], [-0.267, 2.134, -12.344], [1.528, 1.576, -10.551], [1.711, 7.64, -10.468], [4.61, 4.649, -10.418], [-4.065, 4.462, -10.407], [0.963, 4.799, -10.37], [-1.721, 7.602, -10.325], [-1.559, 1.635, -10.32], [-1.512, 4.619, -9.975], [-4.601, 6.136, -9.428], [1.522, 3.128, -9.412], [-1.537, 9.239, -9.342], [4.624, 6.159, -9.293], [1.585, 9.19, -9.28], [1.507, 6.188, -9.217], [-1.544, 6.241, -9.086], [-1.548, 3.014, -9.072], [3.056, 3.116, -8.245], [0.028, 12.289, -8.245], [0.022, 9.237, -8.227], [3.068, 6.148, -8.186], [-3.13, 6.184, -8.154], [0.04, 3.061, -8.152], [0.022, 6.217, -8.092], [3.051, 9.193, -8.092], [0.007, 10.772, -7.126], [3.081, 4.614, -7.106], [-3.115, 7.741, -7.106], [0.038, 1.504, -7.102], [0.022, 4.62, -7.07], [-3.11, 4.628, -7.07], [0.006, 7.751, -7.052], [3.07, 7.658, -7.043], [-1.533, 10.773, -6.015], [-1.554, 7.721, -6.001], [-1.524, 1.522, -5.999], [-1.541, 4.621, -5.995], [1.523, 10.778, -5.986], [1.551, 4.616, -5.984], [1.539, 1.542, -5.982], [1.538, 7.7, -5.962], [-1.537, 3.074, -4.912], [-1.543, 6.168, -4.913], [-4.619, 6.159, -4.897], [1.539, 3.08, -4.895], [1.538, 6.154, -4.892], [1.538, 9.243, -4.89], [-1.543, 9.246, -4.904], [4.624, 6.147, -4.907], [0.0, 0.0, -3.81], [0.0, 3.079, -3.81], [-3.079, 3.079, -3.81], [-3.079, 6.157, -3.81], [3.079, 3.079, -3.81], [3.079, 6.157, -3.81], [0.0, 6.157, -3.81], [0.0, 9.236, -3.81], [0.0, 1.539, -2.721], [0.0, 4.618, -2.721], [-3.079, 4.618, -2.721], [-3.079, 7.696, -2.721], [3.079, 4.618, -2.721], [3.079, 7.696, -2.721], [0.0, 7.696, -2.721], [0.0, 10.775, -2.721], [1.539, 10.775, -1.633], [1.539, 1.539, -1.633], [4.618, 7.696, -1.633], [-1.539, 4.618, -1.633], [-1.539, 7.696, -1.633], [4.618, 4.618, -1.633], [1.539, 4.618, -1.633], [1.539, 7.696, -1.633], [-4.618, 6.157, -0.544], [1.539, 3.079, -0.544], [-1.539, 3.079, -0.544], [-1.539, 6.157, -0.544], [-1.539, 9.236, -0.544], [4.618, 6.157, -0.544], [1.539, 6.157, -0.544], [1.539, 9.236, -0.544], [-3.079, 3.079, 0.544], [-3.079, 6.157, 0.544], [0.0, 0.0, 0.544], [0.0, 3.079, 0.544], [0.0, 6.157, 0.544], [0.0, 9.236, 0.544], [3.079, 3.079, 0.544], [3.079, 6.157, 0.544], [-3.079, 4.618, 1.633], [-3.079, 7.696, 1.633], [0.0, 1.539, 1.633], [0.0, 4.618, 1.633], [0.0, 7.696, 1.633], [0.0, 10.775, 1.633], [3.079, 4.618, 1.633], [3.079, 7.696, 1.633], [4.618, 7.696, 2.721], [-1.539, 4.618, 2.721], [-4.618, 4.618, 2.721], [1.539, 1.539, 2.721], [1.539, 4.618, 2.721], [1.539, 7.696, 2.721], [-1.539, 7.696, 2.721], [4.618, 4.618, 2.721], [-1.539, 3.079, 3.81], [-1.539, 6.157, 3.81], [-4.618, 6.157, 3.81], [1.539, 3.079, 3.81], [1.539, 6.157, 3.81], [1.539, 9.236, 3.81], [-1.539, 9.236, 3.81], [4.618, 6.157, 3.81], [-0.001, -0.002, 4.895], [-0.016, 3.064, 4.908], [-3.075, 3.083, 4.919], [-3.078, 6.139, 4.897], [3.079, 3.075, 4.901], [3.081, 6.168, 4.896], [-0.001, 6.154, 4.879], [0.013, 9.248, 4.905], [0.042, 7.688, 5.954], [-0.05, 4.62, 5.963], [3.08, 4.636, 5.978], [-3.085, 7.665, 5.979], [0.038, 10.809, 6.01], [3.087, 7.699, 6.015], [-0.039, 1.503, 6.014], [-3.073, 4.622, 6.034], [-1.493, 7.667, 7.001], [1.485, 4.634, 7.002], [4.639, 4.655, 7.061], [-4.64, 7.642, 7.064], [1.552, 7.684, 7.096], [-1.537, 4.637, 7.137], [-4.589, 4.64, 7.153], [4.586, 7.672, 7.155], [-1.471, 9.225, 7.983], [1.463, 3.071, 7.995], [1.512, 6.12, 8.125], [-1.492, 6.201, 8.187], [1.545, 9.237, 8.204], [-1.536, 3.079, 8.252], [4.571, 6.137, 8.322], [-4.591, 6.168, 8.337], [3.084, 3.094, 8.883], [-0.089, 9.21, 9.227], [0.103, 2.896, 9.235], [2.898, 5.576, 9.279], [-2.92, 6.708, 9.317], [3.054, 9.219, 9.33], [0.055, 6.328, 9.376], [6.127, 6.142, 9.46], [-0.582, 10.504, 11.257], [0.42, 1.806, 11.289], [1.729, 5.576, 11.438], [2.977, 3.082, 11.479], [-0.78, 4.333, 11.494], [4.168, 6.815, 11.518], [-4.353, 5.493, 11.528], [-1.973, 6.755, 11.526], [0.525, 7.995, 11.569], [2.972, 9.228, 11.577], [1.106, 3.685, 13.391], [3.606, 4.928, 13.402], [6.052, 6.156, 13.43], [-1.336, 8.65, 13.43], [-3.827, 7.395, 13.429], [-0.11, 6.143, 13.471], [-1.318, 2.455, 13.473], [2.362, 7.368, 13.493], [1.11, 9.871, 13.491], [-2.566, 4.932, 13.506], [-0.716, 4.307, 15.493], [4.206, 6.77, 15.482], [2.964, 3.084, 15.455], [-4.425, 5.553, 15.49], [0.5, 8.007, 15.487], [1.742, 5.527, 15.454], [0.516, 1.846, 15.451], [-0.738, 10.476, 15.456], [-1.956, 6.789, 15.458], [2.968, 9.235, 15.46], [1.132, 3.69, 17.466], [6.047, 6.16, 17.472], [-1.347, 8.628, 17.463], [-2.571, 4.93, 17.465], [2.354, 7.388, 17.463], [-0.105, 6.158, 17.46], [-1.339, 2.462, 17.469], [3.58, 4.92, 17.466], [-3.796, 7.399, 17.468], [1.12, 9.852, 17.467], [-0.718, 4.318, 19.441], [4.194, 6.766, 19.441], [2.972, 3.087, 19.474], [-4.421, 5.551, 19.442], [0.499, 8.001, 19.448], [1.735, 5.534, 19.487], [0.521, 1.85, 19.479], [-0.741, 10.466, 19.482], [-1.95, 6.788, 19.481], [2.965, 9.238, 19.476]]}, "structure_relaxed_in_r2scan": {"lattice_angstrom": [[6.157, 6.157, 0.0], [-6.157, 6.157, 0.0], [4.497, -1.679, 36.034]], "species": ["Ir", "Ir", "Ir", "Ir", "Ir", "Ir", "Ir", "Ir", "Ir", "Ir", "Zr", "Ir", "Zr", "Zr", "Ir", "Zr", "Zr", "Ir", "Ir", "Ir", "Si", "Si", "Si", "Si", "Si", "Si", "Si", "Si", "C", "C", "C", "C", "C", "C", "C", "C", "Si", "Si", "Si", "Si", "Si", "Si", "Si", "Si", "C", "C", "C", "C", "C", "C", "C", "C", "Si", "Si", "Si", "Si", "Si", "Si", "Si", "Si", "C", "C", "C", "C", "C", "C", "C", "C", "Si", "Si", "Si", "Si", "Si", "Si", "Si", "Si", "C", "C", "C", "C", "C", "C", "C", "C", "Si", "Si", "Si", "Si", "Si", "Si", "Si", "Si", "C", "C", "C", "C", "C", "C", "C", "C", "Si", "Si", "Si", "Si", "Si", "Si", "Si", "Si", "C", "C", "C", "C", "C", "C", "C", "C", "Si", "Si", "Si", "Si", "Si", "Si", "Si", "Si", "C", "C", "C", "C", "C", "C", "C", "C", "Si", "Si", "Si", "Si", "Si", "Si", "Si", "Si", "C", "C", "C", "C", "C", "C", "C", "C", "Si", "Si", "Si", "Si", "Si", "Si", "Si", "Si", "C", "C", "C", "C", "C", "C", "C", "C", "Si", "Si", "Si", "Si", "Si", "Si", "Si", "Si", "Ir", "Ir", "Ir", "Zr", "Zr", "Zr", "Zr", "Ir", "Zr", "Ir", "Ir", "Ir", "Ir", "Ir", "Ir", "Ir", "Ir", "Ir", "Ir", "Ir", "Zr", "Zr", "Zr", "Zr", "Zr", "Ir", "Ir", "Ir", "Ir", "Ir", "Ir", "Ir", "Ir", "Ir", "Ir", "Ir", "Ir", "Ir", "Ir", "Ir", "Zr", "Zr", "Zr", "Zr", "Zr", "Ir", "Ir", "Ir", "Ir", "Ir"], "cartesian_positions_angstrom": [[0.322, 10.297, -14.592], [2.746, 5.364, -14.568], [5.247, 6.616, -14.576], [-2.157, 9.05, -14.55], [1.532, 7.836, -14.551], [-2.132, 2.904, -14.503], [-3.374, 5.395, -14.528], [1.536, 1.68, -14.516], [0.312, 4.124, -14.494], [-0.929, 6.623, -14.481], [3.363, 7.193, -12.652], [4.612, 4.753, -12.663], [-5.28, 5.934, -12.629], [2.194, 3.545, -12.613], [2.14, 9.711, -12.61], [-0.27, 8.52, -12.587], [-1.528, 4.747, -12.592], [0.961, 5.996, -12.496], [-2.792, 7.291, -12.389], [-0.293, 2.15, -12.329], [1.539, 1.58, -10.549], [1.747, 7.636, -10.422], [4.61, 4.643, -10.432], [-4.153, 4.449, -10.422], [1.002, 4.814, -10.369], [-1.698, 7.578, -10.344], [-1.589, 1.627, -10.313], [-1.491, 4.605, -9.998], [-4.598, 6.127, -9.423], [1.518, 3.123, -9.398], [-1.53, 9.227, -9.34], [4.621, 6.15, -9.284], [1.586, 9.185, -9.261], [1.515, 6.192, -9.197], [-1.54, 6.22, -9.089], [-1.557, 3.018, -9.068], [3.057, 3.109, -8.241], [0.028, 12.281, -8.238], [0.019, 9.233, -8.212], [3.072, 6.138, -8.168], [-3.124, 6.179, -8.157], [0.034, 3.055, -8.152], [0.021, 6.215, -8.086], [3.054, 9.188, -8.079], [0.009, 10.768, -7.114], [3.084, 4.604, -7.095], [-3.114, 7.732, -7.104], [0.038, 1.502, -7.1], [0.02, 4.617, -7.071], [-3.108, 4.625, -7.068], [0.006, 7.745, -7.044], [3.071, 7.655, -7.034], [-1.531, 10.769, -6.01], [-1.554, 7.718, -6.0], [-1.522, 1.52, -5.997], [-1.54, 4.619, -5.995], [1.526, 10.776, -5.983], [1.548, 4.612, -5.983], [1.54, 1.538, -5.984], [1.538, 7.696, -5.96], [-1.536, 3.072, -4.91], [-1.543, 6.166, -4.911], [-4.618, 6.158, -4.894], [1.538, 3.075, -4.894], [1.538, 6.151, -4.89], [1.54, 9.241, -4.888], [-1.542, 9.242, -4.9], [4.624, 6.146, -4.904], [0.0, 0.0, -3.81], [0.0, 3.079, -3.81], [-3.079, 3.079, -3.81], [-3.079, 6.157, -3.81], [3.079, 3.079, -3.81], [3.079, 6.157, -3.81], [0.0, 6.157, -3.81], [0.0, 9.236, -3.81], [0.0, 1.539, -2.721], [0.0, 4.618, -2.721], [-3.079, 4.618, -2.721], [-3.079, 7.696, -2.721], [3.079, 4.618, -2.721], [3.079, 7.696, -2.721], [0.0, 7.696, -2.721], [0.0, 10.775, -2.721], [1.539, 10.775, -1.633], [1.539, 1.539, -1.633], [4.618, 7.696, -1.633], [-1.539, 4.618, -1.633], [-1.539, 7.696, -1.633], [4.618, 4.618, -1.633], [1.539, 4.618, -1.633], [1.539, 7.696, -1.633], [-4.618, 6.157, -0.544], [1.539, 3.079, -0.544], [-1.539, 3.079, -0.544], [-1.539, 6.157, -0.544], [-1.539, 9.236, -0.544], [4.618, 6.157, -0.544], [1.539, 6.157, -0.544], [1.539, 9.236, -0.544], [-3.079, 3.079, 0.544], [-3.079, 6.157, 0.544], [0.0, 0.0, 0.544], [0.0, 3.079, 0.544], [0.0, 6.157, 0.544], [0.0, 9.236, 0.544], [3.079, 3.079, 0.544], [3.079, 6.157, 0.544], [-3.079, 4.618, 1.633], [-3.079, 7.696, 1.633], [0.0, 1.539, 1.633], [0.0, 4.618, 1.633], [0.0, 7.696, 1.633], [0.0, 10.775, 1.633], [3.079, 4.618, 1.633], [3.079, 7.696, 1.633], [4.618, 7.696, 2.721], [-1.539, 4.618, 2.721], [-4.618, 4.618, 2.721], [1.539, 1.539, 2.721], [1.539, 4.618, 2.721], [1.539, 7.696, 2.721], [-1.539, 7.696, 2.721], [4.618, 4.618, 2.721], [-1.539, 3.079, 3.81], [-1.539, 6.157, 3.81], [-4.618, 6.157, 3.81], [1.539, 3.079, 3.81], [1.539, 6.157, 3.81], [1.539, 9.236, 3.81], [-1.539, 9.236, 3.81], [4.618, 6.157, 3.81], [-0.0, 0.001, 4.896], [-0.015, 3.066, 4.907], [-3.074, 3.085, 4.916], [-3.079, 6.144, 4.896], [3.079, 3.079, 4.903], [3.082, 6.166, 4.896], [0.0, 6.156, 4.878], [0.013, 9.25, 4.905], [0.042, 7.691, 5.949], [-0.045, 4.621, 5.957], [3.082, 4.638, 5.982], [-3.085, 7.668, 5.977], [0.037, 10.81, 6.009], [3.094, 7.702, 6.005], [-0.032, 1.506, 6.013], [-3.071, 4.624, 6.023], [-1.491, 7.672, 6.991], [1.484, 4.637, 6.998], [4.643, 4.651, 7.065], [-4.638, 7.651, 7.067], [1.56, 7.691, 7.081], [-1.536, 4.637, 7.122], [-4.583, 4.644, 7.148], [4.591, 7.675, 7.15], [-1.476, 9.218, 7.981], [1.478, 3.077, 8.0], [1.507, 6.132, 8.11], [-1.488, 6.204, 8.169], [1.547, 9.24, 8.197], [-1.529, 3.087, 8.249], [4.575, 6.136, 8.31], [-4.587, 6.176, 8.332], [3.092, 3.122, 8.91], [-0.086, 9.187, 9.226], [0.12, 2.921, 9.254], [2.885, 5.621, 9.281], [-2.907, 6.629, 9.331], [3.058, 9.228, 9.344], [0.058, 6.36, 9.334], [6.122, 6.154, 9.46], [-0.596, 10.481, 11.24], [0.42, 1.825, 11.297], [1.719, 5.576, 11.412], [2.968, 3.086, 11.502], [-0.808, 4.346, 11.499], [4.167, 6.81, 11.523], [-4.379, 5.493, 11.538], [-1.997, 6.755, 11.517], [0.52, 7.978, 11.561], [2.958, 9.228, 11.574], [1.091, 3.684, 13.391], [3.59, 4.928, 13.406], [6.034, 6.151, 13.426], [-1.347, 8.639, 13.414], [-3.838, 7.398, 13.436], [-0.122, 6.145, 13.461], [-1.336, 2.46, 13.46], [2.349, 7.363, 13.478], [1.098, 9.864, 13.485], [-2.584, 4.939, 13.501], [-0.724, 4.306, 15.492], [4.201, 6.771, 15.483], [2.956, 3.082, 15.463], [-4.444, 5.546, 15.496], [0.485, 8.001, 15.483], [1.733, 5.532, 15.464], [0.508, 1.848, 15.453], [-0.748, 10.471, 15.46], [-1.97, 6.78, 15.474], [2.954, 9.232, 15.469], [1.121, 3.695, 17.475], [6.036, 6.16, 17.474], [-1.36, 8.622, 17.475], [-2.582, 4.924, 17.47], [2.344, 7.388, 17.47], [-0.117, 6.158, 17.469], [-1.352, 2.461, 17.472], [3.575, 4.917, 17.468], [-3.812, 7.398, 17.469], [1.111, 9.849, 17.474], [-0.73, 4.324, 19.45], [4.188, 6.761, 19.454], [2.964, 3.082, 19.481], [-4.431, 5.552, 19.459], [0.495, 7.994, 19.459], [1.73, 5.531, 19.49], [0.505, 1.852, 19.469], [-0.742, 10.463, 19.477], [-1.963, 6.787, 19.483], [2.958, 9.24, 19.474]]}}], "notes_on_the_results": {"notes": ["the search could add or remove atoms at the chemical potentials given, as if from a reservoir, and the interface energy includes what that gained; had the two crystals been their only source, with pure elements left over, the same cells would give 2.62 J/m², or less if those elements reacted in turn"]}, "run_times": ["structure search with the learned potential PET-MAD (222 atoms): 988 s on 16 vCPUs (AMD EPYC).", "r²SCAN relaxation in our DFT code (222 atoms): 156 s on 16 vCPUs (AMD EPYC).", "r²SCAN single point in our DFT code (222 atoms): 1,060 s on 16 vCPUs (AMD EPYC)."]}